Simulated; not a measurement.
{"formula": "K2CaI2Cl2", "space_group": "I4/mmm", "property": "effective masses", "method": {"name": "r²SCAN+rVV10 without spin–orbit coupling or phonons, as the bare bands' conductivity masses, averaged over each edge's carriers at 300 K", "program": "The DFT code and BoltzTraP2 26.3.1", "known_error": "In our tests against HSE06 with spin–orbit coupling, r²SCAN's mean masses were 8% off for the electrons of 12 semiconductors and 13% off for the holes of nine, which were mostly too light."}, "notes": ["A carrier's mass is the harmonic mean over directions.", "The distance to the next band is the least at one k-point, among the states within 0.1 eV of the edge.", "Spin–orbit coupling on its heavy atoms can change the masses markedly.", "Spin–orbit coupling splits a degenerate valence top, and can make the holes' density-of-states mass lighter.", "The remaining notes are on the crystal's structure and ground state.", "The gap of a halide in r²SCAN+rVV10 is typically 25 to 35% too narrow, by our tests.", "With spin–orbit coupling a gap in r²SCAN+rVV10 is usually too narrow, so it needn't be nearer the real one than the gap without."], "values": {"electron_mass_mₑ": 0.38, "electron_masses_by_direction_mₑ": {"in the ab plane": 0.37, "along c": 0.39}, "electron_density_of_states_mass_mₑ": 0.37, "effective_density_of_conduction_states_at_300_K_per_cm3": 5.6e+18, "conduction_bottom_at": "Γ", "distance_to_the_next_conduction_band_eV": 0.11, "hole_mass_mₑ": 2.8, "hole_masses_by_direction_mₑ": {"in the ab plane": 2.8, "along c": 2.9}, "hole_density_of_states_mass_mₑ": 3.8, "effective_density_of_valence_states_at_300_K_per_cm3": 1.9e+20, "valence_top_at": "Γ", "distance_to_the_next_valence_band_eV": 0.0}, "structure": {"cell": {"a": 5.276, "c": 17.894}, "sites": [["K", "4e", 0, 0, 0.3683], ["Ca", "2a", 0, 0, 0], ["I", "4e", 0, 0, 0.1726], ["Cl", "4c", 0, 0.5, 0]], "relaxed_in": "r²SCAN+rVV10", "starting_structure": "a calculated one from the Alexandria database"}, "ground_state": {"method": "r²SCAN+rVV10", "program": "dft", "energy_above_hull_meV_per_atom": 19, "magnetic_order": "none"}, "notes_on_the_results": {"notes": ["Two bands meet at the valence top, to within 5 meV."]}, "run_times": {"this_property": ["r²SCAN+rVV10 single point with band energies, 2 runs (7 atoms, 36 k-points): 13 s (bands at 30 k-points) and 17 s (bands at 19 k-points) on 4 vCPUs (Intel Xeon).", "r²SCAN+rVV10 single point with band energies, 4 runs (7 atoms, 36 k-points): from 4 s (bands at 164 k-points) to 24 s (bands at 320 k-points) on 16 vCPUs, summing to 41 s.", "BoltzTraP2, band interpolation and Boltzmann transport (7 atoms, 8 bands, 326 irreducible k-points): 9 s on 4 vCPUs (AMD EPYC).", "Together these used 14 vCPU-minutes."]}}